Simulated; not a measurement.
{"formula": "La3BiO6", "space_group": "R-3", "property": "elastic stiffness", "method": {"name": "r²SCAN, from the stresses under strains of about 1% with the atoms relaxed, at 0 K", "program": "dft", "known_error": "In our tests of r²SCAN on semiconductors and insulators without moments, the bulk modulus was typically 6% from the measured one (167 crystals), and the shear modulus 4%, mostly too high (57)."}, "notes": ["The constants are the independent ones, in Voigt's notation, with x along a and y in the plane of a and b.", "The first three moduli are a polycrystal's, as Hill's means of Reuss's and Voigt's bounds, and they give the sound speeds and the Debye temperature. The hydrostatic bulk modulus is a single crystal's, in the limit of zero pressure. The minimum conductivity is Cahill's estimate of what vibrations alone would carry in the same solid fully disordered, at high temperature, and isn't the crystal's.", "An elastically stable crystal can still have unstable vibrations.", "The values leave out spin–orbit coupling.", "The remaining notes are on the crystal's structure and ground state.", "With spin–orbit coupling a gap in r²SCAN is usually too narrow, so it needn't be nearer the real one than the gap without."], "values": {"bulk_modulus_GPa": 120, "shear_modulus_GPa": 40.7, "young_modulus_GPa": 110, "poisson_ratio": 0.35, "elastically_stable": true, "elastic_constants_GPa": {"C11": 185, "C12": 81.9, "C13": 99.5, "C33": 148, "C44": 39.3, "C14": 0.5, "C15": 2.5}, "density_g_per_cm3": 6.61, "hydrostatic_bulk_modulus_GPa": 120, "bulk_modulus_bounds_GPa": [120, 120], "shear_modulus_bounds_GPa": [39.6, 41.9], "universal_anisotropy_index": 0.3, "bulk_over_shear_modulus": 2.94, "young_moduli_along_x_y_z_GPa": [116, 116, 74.0], "linear_compressibilities_along_x_y_z_per_TPa": [2.46, 2.46, 3.45], "longitudinal_sound_speed_km_per_s": 5.13, "transverse_sound_speed_km_per_s": 2.48, "mean_sound_speed_km_per_s": 2.79, "debye_temperature_K": 316, "minimum_lattice_thermal_conductivity_W_per_m_K": 0.81}, "structure": {"cell": {"a": 10.253, "c": 11.95}, "sites": [["La", "18f", 0.0389, 0.2656, 0.2087], ["Bi", "3a", 0, 0, 0], ["Bi", "3b", 0, 0, 0.5], ["O", "18f", 0.028, 0.1879, 0.8713], ["O", "18f", 0.0287, 0.2192, 0.4045]], "relaxed_in": "r²SCAN", "starting_structure": "a calculated one from the Alexandria database"}, "ground_state": {"method": "r²SCAN", "program": "dft", "energy_above_hull_meV_per_atom": 56, "magnetic_order": "none"}, "notes_on_the_results": {"notes": ["The remaining notes are on the crystal's structure and ground state.", "Without spin–orbit coupling, a wide gap in r²SCAN of an oxide of Bi is typically within about 10% of the measured edge of absorption."]}, "run_times": {"this_property": ["r²SCAN relaxation in a fixed cell for the elastic constants, 5 runs (20 atoms, 54 k-points): from 26 s (3 steps) to 96 s (5 steps) on 4 vCPUs, summing to 5.1 min."]}}